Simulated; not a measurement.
{"formula": "CeNiGe", "space_group": "P6_3/mmc", "property": "band gap", "method": {"name": "HSE06, without phonons or spin–orbit coupling", "program": "dft", "known_error": "In our tests HSE06 closed several narrow gaps, of up to 0.3 eV, and an optical one of 0.75 eV. A zero can also be false where the real crystal has a lower symmetry."}, "notes": ["The remaining notes are on the crystal's structure and ground state.", "r²SCAN leaves the 4f electron of trivalent Ce at the Fermi level, which can make an insulator a metal. A partly filled 4f shell has several states in r²SCAN, and a calculation can end in one that is up to 0.1 eV per atom above the lowest.", "r²SCAN can choose the wrong magnetic order, or give one to a crystal that really has none."], "caution": "Some of these results are doubtful; see the notes after them.", "values": {"band_gap_eV": 0.0, "sizes_of_the_largest_moments_within_atomic_spheres_μB": {"Ce": 1.03, "Ni": 0.4, "Ge": 0.11}}, "structure": {"cell": {"a": 4.168, "c": 7.641}, "sites": [["Ce", "2a", 0, 0, 0], ["Ni", "2c", "1/3", "2/3", 0.25], ["Ge", "2d", "1/3", "2/3", 0.75]], "relaxed_in": "r²SCAN", "starting_structure": "a calculated one from the Materials Project"}, "ground_state": {"method": "r²SCAN", "program": "dft", "energy_above_hull_meV_per_atom": 0, "band_gap_eV": 0.08, "magnetic_order": "antiferromagnetic", "kind_of_order_is_decided_in_this_method": false}, "notes_on_the_results": {"notes": ["HSE06's state is the lower of two that were found with the d or f orbitals filled differently, by 11 meV per atom.", "HSE06's run for the gap ends with other moments than the ground state's: the net moment per formula unit goes from 0.00 to 0.78 μB and the moment on one Ni goes from 0.00 to 0.40 μB.", "The remaining notes are on the crystal's structure and ground state.", "The magnetic order is undecided, since the lowest states are too close to rank with confidence. Only some starts reach its moments, and DFT often gives such a metal moments that the real one lacks, so this one's may not be real."]}, "run_times": {"this_property": ["HSE06 single point with band energies, 2 runs (12 atoms, 45 k-points, bands at 13 k-points, spin-polarised): 13 to 36 min each on 16 vCPUs (AMD EPYC).", "PBEsol+U single point, 2 runs (12 atoms, 12 k-points, spin-polarised): 26 to 60 s each on 4 vCPUs (AMD EPYC).", "PBEsol+U search for the lowest filling of the orbitals (12 atoms, 12 k-points, spin-polarised, light settings): 2.6 min on 4 vCPUs (AMD EPYC).", "Together these used 13 vCPU-hours."]}}